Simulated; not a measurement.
{"material": "amorphous Al₆₄Ti₂₀Si₁₆ oxide", "family": "amorphous high-κ oxides", "design": {"base": "Al", "second": "Si", "second_percent": 16, "third": "Ti", "third_percent": 20, "fourth": null, "fourth_percent": 0, "nitrogen": 0}, "nominal_atomic_percent": {"Al": 23.88, "O": 62.69, "Si": 5.97, "Ti": 7.46}, "method": "One cell of this glass, which learned potentials quenched from the melt and DFT then relaxed. One cell's values scatter about the glass's. Springs kept the hot anions from pairing. So fast a quench leaves more disorder than a real glass has, and the composition may really crystallise or unmix. VASP then calculated the cells in r²SCAN+rVV10 at one k-point, without spin. A cell counts as relaxed if no force is over 0.15 eV/Å. A learned potential proposes how the ions follow a strain or a field, and directions in which it slides are pinned. That can leave one cell's modulus a fifth too high. The moduli are Voigt's averages, an upper bound. Neighbours are counted within 1.32 times the cation's usual distance to its three nearest anions, and their means are over the cations. The mean bond length averages each kind of bond's median. The formation energy is from the elements' crystals and molecules, whose runs had their own cutoff and k-meshes, with no correction. The electrons' responses are plain r²SCAN's. The spectrum is of independent electrons on a finer mesh, with the empty bands raised by HSE06's shift. Tauc's line is fitted where α is 30,000 to 200,000 per cm, and no gap is given where it ends well below the cells' lowest transitions. The index is at 633 nm, from ε∞ in a finite field, with that spectrum's dispersion.", "check_against_measurements": {"summary": "Against measurements on dense films and bulk glasses of oxides and oxynitrides, this method's mean error, and its root-mean-square error in a change, were: density 1% low and 5% (45 cases); Young's modulus 18% low and 21% (29 cases); index 1% high and 3% (34 cases); dielectric constant κ 3% low and 37% (76 cases); Tauc gap 13% low and 23% (31 cases, and 1 with no value). Over amorphous materials of all sorts, they were 1% high and 2% for 50 bond lengths, and 1% high and 13% for 53 coordination numbers. No formation energy or thermal conductivity was compared.", "properties": {"density": {"bar": "met", "least_change_taken_as_resolved": "12%"}, "Young's modulus": {"bar": "missed, with an error in a change of 21% (23% among films), against a bar of 11% and 64% for predicting no change", "least_change_taken_as_resolved": "26%"}, "refractive index": {"bar": "missed, with an error in a change of 4.1% among films, against a bar of 3.5% and 19% for predicting no change", "least_change_taken_as_resolved": "7%"}, "dielectric constant κ": {"bar": "missed, with an error in a change of 37% (45% among films), against a bar of 15% and 90% for predicting no change", "least_change_taken_as_resolved": "57%"}, "Tauc gap": {"bar": "missed, with an error in a change of 23%, against a bar of 9% and 39% for predicting no change", "least_change_taken_as_resolved": "26%"}, "mean bond length": {"bar": "missed, with an error in a change of 2.7% among films, against a bar of 2% and 22% for predicting no change", "least_change_taken_as_resolved": "4%"}, "mean coordination number": {"bar": "missed, with an error in a change of 13% (15% among films), against a bar of 10% and 69% for predicting no change", "least_change_taken_as_resolved": "17%"}}}, "atoms_in_the_cell": {"Al": 24, "O": 62, "Si": 6, "Ti": 7}, "density_g_per_cm3": 3.23, "youngs_modulus_gpa": 146.38, "mean_coordination": 4.73, "mean_bond_length_angstrom": 1.816, "formation_energy_ev_per_atom": -3.191, "static_dielectric_constant": 9.703, "refractive_index": 1.797, "tauc_gap_ev": 4.202, "bulk_modulus_gpa": 115.11, "shear_modulus_gpa": 56.822, "electronic_dielectric_constant": 3.141, "hse06_gap_between_levels_at_gamma_ev": 4.028, "failures": [], "structure_from_the_learned_potential": {"cubic_cell_side_angstrom": 10.33, "positions_angstrom": {"Al": [[9.204, 6.505, 1.725], [4.184, 0.894, 3.327], [5.165, 4.619, 3.265], [2.286, 0.51, 8.001], [5.795, 0.801, 5.935], [8.726, 1.181, 6.998], [2.757, 4.959, 6.915], [5.987, 8.561, 8.104], [6.414, 2.438, 0.97], [8.721, 4.141, 6.338], [7.787, 10.21, 9.715], [2.215, 9.179, 2.418], [4.291, 8.037, 3.983], [2.072, 4.795, 9.88], [8.322, 0.434, 2.265], [10.135, 9.208, 7.724], [5.393, 3.742, 6.198], [10.205, 9.589, 4.632], [0.73, 2.795, 8.304], [5.114, 6.092, 8.261], [0.876, 1.124, 2.923], [0.254, 0.152, 0.006], [7.14, 2.241, 4.184], [9.627, 7.097, 5.706]], "O": [[6.417, 5.526, 9.421], [8.952, 0.409, 0.612], [7.406, 1.939, 2.427], [7.268, 8.582, 9.31], [8.959, 0.055, 8.401], [3.566, 8.478, 5.558], [1.422, 9.966, 3.848], [1.039, 6.326, 9.655], [2.881, 3.835, 5.574], [8.598, 3.36, 4.577], [6.165, 4.463, 1.788], [1.87, 4.137, 8.174], [3.411, 1.303, 4.908], [7.509, 9.268, 2.395], [0.968, 2.44, 4.411], [6.554, 7.0, 7.438], [2.216, 6.584, 6.821], [4.827, 2.04, 1.773], [4.551, 5.065, 6.97], [4.428, 6.136, 3.756], [4.563, 7.798, 8.804], [9.514, 0.491, 3.506], [8.678, 5.068, 8.174], [1.085, 5.129, 3.669], [0.185, 7.589, 1.589], [5.688, 3.081, 9.599], [5.071, 2.154, 6.894], [7.408, 1.906, 8.243], [6.048, 8.149, 4.308], [8.09, 3.234, 0.257], [0.992, 1.138, 9.081], [3.586, 4.025, 2.75], [3.95, 9.536, 2.855], [8.785, 8.187, 4.501], [1.131, 10.322, 1.462], [5.238, 7.121, 1.123], [3.698, 5.609, 9.343], [2.602, 1.665, 2.509], [9.566, 5.41, 5.497], [1.739, 9.223, 7.424], [3.764, 0.681, 8.868], [0.242, 3.638, 9.955], [7.509, 1.334, 5.724], [0.224, 8.846, 9.562], [9.617, 2.781, 7.201], [2.617, 5.825, 1.166], [9.298, 7.638, 7.39], [5.88, 3.611, 4.491], [7.689, 6.717, 2.637], [2.766, 3.306, 0.304], [2.416, 8.35, 0.56], [5.749, 0.934, 4.186], [5.843, 10.101, 7.362], [0.754, 8.058, 5.4], [1.829, 1.813, 6.898], [9.861, 10.255, 6.235], [10.251, 2.566, 2.081], [2.549, 7.587, 3.204], [7.005, 4.044, 6.861], [8.366, 6.497, 0.187], [9.483, 4.78, 1.939], [6.363, 0.766, 10.272]], "Si": [[0.938, 7.673, 0.147], [2.192, 8.07, 6.249], [3.369, 2.809, 1.66], [9.589, 3.504, 0.88], [7.413, 8.138, 3.511], [2.315, 2.331, 5.417]], "Ti": [[6.619, 6.001, 0.924], [5.375, 1.4, 8.712], [7.324, 3.614, 8.744], [10.166, 3.839, 3.698], [2.629, 5.797, 2.961], [3.745, 7.107, 0.088], [8.083, 6.709, 8.605]]}}, "structure_relaxed_by_dft": {"cubic_cell_side_angstrom": 10.329, "positions_angstrom": {"Al": [[9.192, 6.494, 1.733], [4.191, 0.895, 3.323], [5.17, 4.619, 3.265], [2.284, 0.514, 7.991], [5.8, 0.793, 5.93], [8.728, 1.18, 6.998], [2.756, 4.957, 6.9], [5.974, 8.554, 8.099], [6.419, 2.44, 0.974], [8.731, 4.145, 6.34], [7.778, 10.192, 9.723], [2.22, 9.182, 2.417], [4.288, 8.041, 3.979], [2.074, 4.791, 9.875], [8.323, 0.431, 2.267], [10.126, 9.211, 7.728], [5.415, 3.745, 6.199], [10.205, 9.59, 4.636], [0.736, 2.799, 8.296], [5.107, 6.081, 8.268], [0.874, 1.125, 2.928], [0.252, 0.162, 0.01], [7.145, 2.237, 4.184], [9.628, 7.097, 5.707]], "O": [[6.418, 5.525, 9.418], [8.948, 0.408, 0.613], [7.414, 1.938, 2.425], [7.249, 8.566, 9.317], [8.928, 0.045, 8.397], [3.567, 8.488, 5.558], [1.424, 9.964, 3.85], [1.064, 6.335, 9.645], [2.85, 3.849, 5.552], [8.591, 3.363, 4.58], [6.167, 4.454, 1.78], [1.874, 4.141, 8.168], [3.413, 1.31, 4.898], [7.51, 9.261, 2.386], [0.959, 2.425, 4.4], [6.547, 6.991, 7.436], [2.232, 6.587, 6.827], [4.833, 2.039, 1.778], [4.548, 5.046, 6.979], [4.439, 6.142, 3.744], [4.553, 7.787, 8.804], [9.511, 0.486, 3.508], [8.688, 5.061, 8.181], [1.084, 5.123, 3.66], [0.167, 7.584, 1.588], [5.689, 3.084, 9.606], [5.084, 2.158, 6.89], [7.408, 1.923, 8.24], [6.045, 8.156, 4.313], [8.094, 3.232, 0.258], [0.979, 1.138, 9.068], [3.592, 4.026, 2.75], [3.956, 9.536, 2.851], [8.787, 8.185, 4.498], [1.126, 10.322, 1.466], [5.229, 7.113, 1.122], [3.706, 5.596, 9.361], [2.603, 1.66, 2.506], [9.582, 5.405, 5.492], [1.737, 9.221, 7.431], [3.759, 0.695, 8.866], [0.252, 3.639, 9.951], [7.51, 1.335, 5.73], [0.22, 8.854, 9.563], [9.625, 2.781, 7.192], [2.6, 5.825, 1.173], [9.289, 7.64, 7.388], [5.884, 3.612, 4.491], [7.675, 6.708, 2.644], [2.768, 3.309, 0.306], [2.409, 8.353, 0.576], [5.756, 0.938, 4.182], [5.846, 10.101, 7.365], [0.752, 8.059, 5.407], [1.832, 1.822, 6.895], [9.866, 10.26, 6.239], [10.26, 2.563, 2.083], [2.551, 7.587, 3.208], [7.019, 4.054, 6.86], [8.359, 6.488, 0.191], [9.482, 4.772, 1.939], [6.366, 0.774, 10.264]], "Si": [[0.929, 7.677, 0.149], [2.194, 8.075, 6.253], [3.372, 2.805, 1.661], [9.597, 3.496, 0.88], [7.41, 8.135, 3.512], [2.307, 2.334, 5.404]], "Ti": [[6.611, 6.002, 0.922], [5.371, 1.416, 8.71], [7.33, 3.625, 8.748], [10.162, 3.841, 3.701], [2.634, 5.796, 2.969], [3.73, 7.107, 0.088], [8.071, 6.707, 8.606]]}}, "run_times": ["melt and quench on the learned potential PET-MAD-S 1.6 (with VASP's single points, to correct its pressure), 6 runs (99 to 102 atoms): 3,537 to 7,525 s each on 4 vCPUs (AMD EPYC, Intel Xeon).", "r²SCAN+rVV10 relaxation in VASP, 6 runs (99 to 102 atoms): 273 to 1,235 s each on 16 vCPUs (AMD EPYC, Intel Xeon).", "r²SCAN response to a field in VASP, 4 runs (99 to 102 atoms): 987 to 1,408 s each on 16 vCPUs (AMD EPYC).", "r²SCAN+rVV10 force constants in VASP, 4 runs (99 to 102 atoms): 800 to 882 s each on 16 vCPUs (AMD EPYC).", "r²SCAN+rVV10 elastic constants in VASP, 6 runs (99 to 102 atoms): 700 to 1,340 s each on 16 vCPUs (AMD EPYC, Intel Xeon).", "HSE06 levels in VASP, 4 runs (99 to 102 atoms): 145 to 202 s each on 16 vCPUs (AMD EPYC, Intel Xeon).", "r²SCAN optical spectrum in VASP, 4 runs (99 to 102 atoms): 495 to 1,287 s each on 16 vCPUs (AMD EPYC)."]}